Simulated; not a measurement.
{"material": "amorphous Si₈₁B₁₉ oxynitride with 68% N", "nominal_atomic_percent": {"B": 7.85, "N": 39.92, "O": 18.79, "Si": 33.45}, "how_its_cells_were_made": "The learned potential PET-MAD-S 1.6 cooled 6 melts of about 100 atoms (starting temperature 3700 to 4400 K) at 100 to 120 K/ps, with its pressure corrected to DFT's, to 45% of their starting temperature, and then to 300 K in a few ps. VASP, in r²SCAN+rVV10 without spin, then relaxed each glass's atoms and volume at 0 K. Springs kept the hot anions from pairing. So fast a quench leaves more disorder than a real glass has, and the composition may really crystallise or unmix.", "caution": "Some of these results are doubtful; see the notes after them.", "cell": "Number 1 of 6. One cell's values scatter about the glass's.", "atoms_in_the_cell": {"B": 8, "N": 40, "O": 18, "Si": 33}, "structure": {"method": "A learned potential's quench, last relaxed in r²SCAN+rVV10 by our DFT code.", "cubic_cell_side_angstrom": 10.349, "positions_angstrom": {"B": [[3.47, 10.02, 6.75], [1.71, 4.92, 2.07], [0.76, 2.74, 7.8], [8.76, 0.37, 8.5], [8.85, 2.46, 4.53], [7.91, 4.48, 1.3], [2.08, 7.18, 2.71], [2.1, 2.82, 3.39]], "N": [[5.54, 1.63, 2.22], [10.29, 1.75, 1.0], [7.27, 6.87, 2.87], [0.92, 2.39, 6.58], [2.1, 10.2, 6.22], [4.29, 9.31, 5.84], [4.66, 4.39, 1.15], [5.93, 9.29, 3.01], [3.13, 8.31, 3.06], [1.68, 7.77, 7.5], [1.11, 5.17, 0.8], [9.06, 3.79, 0.87], [8.66, 7.62, 7.88], [5.07, 5.69, 8.95], [10.04, 5.82, 9.3], [8.95, 7.52, 0.81], [1.13, 7.9, 10.24], [1.19, 3.75, 2.76], [0.64, 7.17, 2.43], [4.25, 9.78, 0.76], [0.55, 3.19, 9.07], [7.11, 5.41, 0.55], [6.11, 1.87, 7.36], [9.36, 9.72, 9.41], [5.07, 7.07, 1.52], [6.72, 7.97, 10.03], [2.33, 5.57, 8.73], [0.05, 9.73, 1.68], [3.88, 0.32, 8.07], [8.16, 0.05, 7.2], [4.83, 7.09, 5.16], [9.98, 8.89, 5.71], [2.7, 5.87, 2.6], [7.2, 8.43, 5.46], [8.12, 2.76, 5.66], [9.47, 2.07, 3.41], [8.51, 1.77, 8.99], [3.33, 5.3, 6.4], [3.73, 8.09, 9.24], [5.24, 5.02, 3.72]], "O": [[3.61, 1.97, 6.03], [1.85, 10.28, 9.73], [6.81, 0.81, 4.71], [3.89, 2.02, 0.49], [6.35, 3.33, 9.63], [0.31, 5.73, 6.61], [8.71, 8.88, 3.36], [3.42, 3.01, 3.11], [5.85, 7.96, 7.65], [2.05, 7.48, 5.23], [7.85, 0.58, 2.12], [1.77, 1.75, 4.15], [6.16, 0.81, 9.9], [5.87, 4.57, 6.27], [7.84, 5.33, 4.9], [3.93, 3.28, 8.27], [7.63, 4.23, 2.63], [8.32, 4.88, 7.43]], "Si": [[6.8, 1.97, 8.96], [8.57, 8.78, 6.53], [4.39, 5.67, 2.28], [1.13, 8.82, 6.26], [9.75, 8.29, 2.28], [1.86, 6.31, 6.59], [4.55, 8.63, 2.04], [0.16, 6.63, 0.57], [8.4, 8.21, 9.53], [5.06, 0.89, 0.74], [3.53, 8.14, 4.72], [9.46, 0.73, 2.09], [7.27, 1.26, 6.23], [4.38, 2.86, 1.83], [9.57, 2.6, 10.05], [4.75, 5.4, 5.34], [4.36, 1.89, 7.48], [7.22, 8.32, 3.75], [6.89, 7.0, 1.14], [6.51, 0.57, 3.1], [9.44, 6.08, 7.76], [2.03, 1.49, 5.74], [1.0, 4.79, 9.52], [5.74, 4.71, 10.19], [5.32, 7.44, 9.08], [5.64, 8.25, 6.11], [7.51, 4.37, 6.15], [10.1, 3.09, 2.1], [0.53, 9.53, 0.0], [6.94, 5.37, 3.55], [3.78, 4.9, 8.07], [2.21, 7.35, 9.04], [3.42, 9.78, 9.54]]}}, "density": {"method": "The volume that VASP's r²SCAN+rVV10 gave after the learned potential's quench.", "known_error": "It was 4% from the measured density (root mean square) in 45 oxide glasses and dense films.", "g_per_cm3": 2.79}, "thermal_conductivity": {"method": "Calculated by the harmonic theory of Allen and Feldman, in r²SCAN+rVV10 without spin, by our plane-wave PAW DFT code. That relaxed the cell's atoms again at its volume, to 0.003 eV/Å, and found its force constants by perturbation theory, at 500 eV and Γ. They were interpolated to 4×4×4 wavevectors, with the long-ranged forces of the Born charges. A mode's diffusivity sums its couplings to the others by the heat flux, and we gave that sum's delta function a Gaussian's standard deviation of 1.9 meV, which is four spacings of the lower half of the modes. The modes have Bose–Einstein statistics, and the structure is frozen at every temperature. Anharmonicity, the long free paths of sound waves, any electrons' heat and a film's interfaces are left out.", "known_error": "It usually reads low, and it failed its check on films. For about 55 bulk oxide glasses at room temperature, it gave a median 0.8 of the measured value, and 0.65 to 1.1 for eight in ten. About a quarter of those were measured as diffusivities, which we multiplied by our own heat capacities. For 19 oxide and nitride films the median was 0.8 too, but that range was 0.5 to 1.6, and it predicted the changes between one laboratory's films no better than assuming none. In–Zn and In–Ga–Zn oxides read 0.45 to 0.75, and no oxide of Hf or Zr could be checked. Other temperatures are nearly unchecked, and the cold values can be much lower still, as Si₃N₄'s was at 100 K.", "at_300_k_w_per_m_k": 1.17, "along_x_y_and_z_at_300_k_w_per_m_k": [1.2, 1.14, 1.17], "by_temperature_w_per_m_k": {"100 K": 0.424, "150 K": 0.685, "200 K": 0.892, "250 K": 1.05, "300 K": 1.17, "400 K": 1.34, "500 K": 1.44, "600 K": 1.51}}, "dielectric_response": {"method": "Perturbation theory in r²SCAN+rVV10 by our DFT code, on a shifted 2×2×2 mesh, with the ions' part from the harmonic modes at Γ. One soft mode can dominate that part in a cell.", "known_error": "These weren't themselves checked against measurements. In 356 oxide cells both constants were a median 2% above those of a method in VASP, whose static constant erred by about 25% against measured oxides. That one was 1.6 to 1.8 times too high for five of nine films with much La or Zr, and only 0.4 to 0.6 of the four highest measured constants, those of Nb₂O₅, SrTa₂O₆, LaLuO₃ and a bismuth borate.", "electronic_dielectric_constant": 3.49, "static_dielectric_constant": 7.5, "mean_born_charges_e": {"B": 2.11, "N": -2.28, "O": -1.92, "Si": 3.3}}, "notes_on_the_results": {"caution": ["In this cell, as last relaxed in r²SCAN+rVV10 by our DFT code, boron has only two neighbours within 2 Å at 2 of 8 sites. The learned potential's fast quench often leaves such atoms, which a real glass needn't have. In r²SCAN+rVV10, cells with them typically have a harmonic mode at 1,800 to 2,100 cm⁻¹, which cells without them lack."]}, "run_times": ["r²SCAN+rVV10 relaxation, perturbation theory with a field and Allen–Feldman sums in our DFT code (99 atoms): 340 s on 16 vCPUs (AMD EPYC)."]}